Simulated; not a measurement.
{"formula": "SbSeI", "space_group": "Pnma", "property": "the electronic and static permittivities, Born charges and optical vibrations at Γ", "method": {"name": "the dielectric response, starting from the crystal as relaxed in r²SCAN+D3", "program": "our DFT code", "run_in": "r²SCAN+D3", "as_run": ["Our DFT code calculated the response to a field and the vibrations at Γ by perturbation theory in r²SCAN+D3, for the relaxed crystal."], "by_quantity": ["birefringence: r²SCAN+D3, of the electrons alone, at long wavelengths; in size", "refractive index: r²SCAN+D3, of the electrons alone, at long wavelengths"], "in_general": "Perturbation theory gives the electronic permittivity and, except in most magnets, the Born charges. Where it can't take the ground state's functional, another stands in. Harmonic vibrations give the ions' part. Against measurements, r²SCAN's electronic permittivity was typically 5% off (HSE06's 2%), at worst 31% high or 66% low, and the top frequency 3%. Across 120 crystals, r²SCAN's static permittivity was typically 4% off below 20, and 21% above. Our DFT code gives the electrons' response and force constants. A repeat uses VASP. Our own scripts take slopes where runs give only forces or Berry phases, impose symmetry and sum rules, find the modes, and apply Gonze and Lee's formulas."}, "notes": ["Our DFT code calculated the response to a field and the vibrations at Γ by perturbation theory in r²SCAN+D3, for the relaxed crystal."], "values": {"electronic_permittivity": 9.65, "static_permittivity": 64.8, "refractive_index": 3.107, "birefringence": 0.924, "lowest_optical_vibration_at_Γ_in_cm⁻¹": 23, "highest_vibration_at_Γ_without_the_longitudinal_shift_in_cm⁻¹": 220, "highest_vibration_at_Γ_with_the_longitudinal_shift_in_cm⁻¹": 224}, "structure": {"cell": {"a": 8.859, "b": 4.14, "c": 10.525}, "sites": [["Sb", "4c", 0.1135, 0.25, 0.1296], ["Se", "4c", 0.3357, 0.25, 0.4548], ["I", "4c", 0.0163, 0.25, 0.6747]], "relaxed_in": "r²SCAN+D3", "starting_structure": "a measured one from the Crystallography Open Database"}, "notes_on_the_results": {"notes": ["Electronic permittivity ε∞, with the ions held: 6.99 along a, 12.73 along b and 9.23 along c, with a mean of 9.65. Well below the gap and above the vibrations, the mean gives a refractive index of 3.107, and the birefringence is 0.924.", "Born charges in e, as means over directions: Sb +4.07 (principal values +1.78, +3.70 and +6.73), Se −1.83 (principal values −3.43, −1.56 and −0.49), I −2.24 (principal values −3.30, −2.70 and −0.73).", "Static permittivity, with the ions free and the cell held: 9.17 along a, 167 along b and 18.0 along c, with a mean of 64.8. Of the 55.2 that the ions add to the mean, 49.9 comes from the vibration at 39 cm⁻¹ (kinetic energy 55% Sb and 45% I). The lowest vibration that adds 0.1 or more is at 31 cm⁻¹ (46% I, 32% Sb and 22% Se), and adds 0.16. The polar vibrations' mean frequency, weighted by what each adds and taken over inverse squares, is 41 cm⁻¹.", "Optical vibrations at Γ, without the longitudinal shift, run from 23 to 220 cm⁻¹, and number 33. The lowest one's kinetic energy is 67% Sb, 19% Se and 14% I, and the highest one's 60% Se and 40% Sb. With the field that a long polar wave brings, the highest frequency in any direction is 224 cm⁻¹."]}, "run_times": {"this_calculation": ["Our DFT code, r²SCAN+D3 DFPT Γ-point phonons, permittivity and Born charges with their ground state (12 atoms, 40 k-points, further k-points of its own for the field's response): 6.8 min on 16 vCPUs (AMD EPYC).", "Our DFT code, r²SCAN+D3 DFPT Γ-point phonons with their ground state (12 atoms, 168 k-points): 1.9 min on 16 vCPUs (Intel Xeon).", "Together these used 2.3 vCPU-hours."]}}